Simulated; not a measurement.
{"formula": "AuF2", "space_group": "Cmce", "property": "magnetic ground state among collinear orders", "method": {"name": "r²SCAN+rVV10", "program": "dft", "known_error": "On insulators without a U in our tests, it told rightly whether a magnet has a net moment or is an antiferromagnet in 124 of 135, missed measured ordered moments by 0.4 μB on average, and gave an order to 9 of 22 that really have none. Its competing phases and elements may have used any of our builds. Put on one zero, their energies agreed within 0.13 meV per atom in nine of ten, but about one magnetic run in fifty ended in another state."}, "notes": ["The moments are spins alone, and a site's is that within a sphere whose radius is about 0.4 of its atom's shortest bond.", "The values with spin–orbit coupling rest on a further run, with no atom moved and the spins started along c. All the others leave it out.", "Without a U, the gap in r²SCAN+rVV10 of a compound with moments on an open d shell can be several times too narrow.", "With spin–orbit coupling a gap in r²SCAN+rVV10 is usually too narrow, so it needn't be nearer the real one than the gap without."], "caution": "Some of these results are doubtful; see the notes after them.", "structure": {"cell": {"a": 5.908, "b": 5.921, "c": 5.088}, "sites": [["Au", "4a", 0, 0, 0], ["F", "8e", 0.25, 0.1308, 0.25]], "relaxed_in": "r²SCAN+rVV10", "starting_structure": "a calculated one from the Alexandria database"}, "values": {"magnetic_order": "antiferromagnetic", "kind_of_order_is_decided_in_this_method": true, "net_moment_μB_per_formula_unit": 0.0, "site_moments_μB": {"Au": [0.45, -0.45]}, "with_spin_orbit": {"sizes_of_spin_moments_μB": {"Au": 0.41}}, "without_it_on_the_same_k_points": {"sizes_of_spin_moments_μB": {"Au": 0.45}}, "list_of_orders": [{"order": "the ground state's order (spins opposed in all of the Au–Au pairs at 3.88 Å, all at 3.95 Å and none at 4.16 Å)", "energy_meV_per_magnetic_atom": -60}, {"order": "spins opposed in half of the Au–Au pairs at 3.88 Å, all at 3.95 Å and half at 4.16 Å", "energy_meV_per_magnetic_atom": -60}, {"order": "spins opposed in none of the Au–Au pairs at 3.88 Å, all at 3.95 Å and all at 4.16 Å", "energy_meV_per_magnetic_atom": -58}, {"order": "spins opposed in half of the Au–Au pairs at 3.88 Å, half at 3.95 Å and half at 4.16 Å", "energy_meV_per_magnetic_atom": -21}, {"order": "no moments", "energy_meV_per_magnetic_atom": 0}]}, "ground_state": {"method": "r²SCAN+rVV10", "program": "dft", "energy_above_hull_meV_per_atom": 71}, "notes_on_the_results": {"notes": ["By their coarse meshes of k-points, the list's energies can be several meV off.", "The crystal's relaxation began in space group P2_1/c with 6 atoms in the primitive cell, and ended within 0.03 Å of the higher symmetry of space group Cmce.", "Spins are opposed in all of the Au–Au pairs at 3.90 Å and in none at 4.18 Å. The spins form alternating (001) layers, 2.5 Å apart.", "This is the lowest state found from 17 collinear starts. The list's distances and energies, per Au, are from rougher runs with fewer k-points, on the structure relaxed from parallel spins. With the two compared states relaxed and with the full k-points, this state lies 76 meV per Au below the state without moments. The list leaves out further states, from −9.2 up. In the list, the state at 0 is a metal."]}}